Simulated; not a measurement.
{"formula": "TmPt2", "space_group": "Fd-3m", "property": "relaxed structure and ground state", "method": {"name": "PBE+D3", "program": "our DFT code", "in_general": "The crystal is relaxed with density functional theory in our DFT code, a plane-wave PAW code, using PBE+D3, with spin. That is PBE, a GGA functional, with the D3(BJ) correction for dispersion forces. DFT starts from a learned potential's guess (PET-MAD or PET-OMat) where that lies near the starting structure, and from the starting structure too where the guess goes far. A few collinear magnetic orders are tried wherever a moment survives, and the relaxation keeps the starting symmetry unless such an order lowers it. All this is at 0 K, for perfectly ordered crystals, without zero-point energy, spin–orbit coupling or a Hubbard U.", "caveats": ["Holding 4f in the core can leave false steps in formation energy against La and Lu, which keep it in the valence. We haven't measured them in PBE+D3. A frozen 4f shell overstates the lanthanides' contraction. In our r²SCAN tests against measured cells, insulators' volumes were typically 2% too large with Pr or Nd and 1 to 2% too small with Dy to Tm, against 0.5% too large with Y, La or Lu.", "Our PAW files hold the 4f electrons of Tm in the core, as those of a trivalent ion, so its 4f moments and levels are left out unless a method treats that shell by name."]}, "notes": ["Tm is calculated as trivalent, with its 4f electrons held in the core, so their moment and levels are left out. Its PAW file is pslibrary's, regenerated by Quantum ESPRESSO 7.5's atomic code with an added f projector that was set by agreement with VASP.", "Holding 4f in the core can leave false steps in formation energy against La and Lu, which keep it in the valence. We haven't measured them in PBE+D3. A frozen 4f shell overstates the lanthanides' contraction. In our r²SCAN tests against measured cells, insulators' volumes were typically 2% too large with Pr or Nd and 1 to 2% too small with Dy to Tm, against 0.5% too large with Y, La or Lu."], "values": {"volume_Å3_per_atom": 18.03, "density_g_per_cm3": 17.17, "formation_energy_eV_per_atom": -1.091, "band_gap_eV": 0.0, "magnetic_order_without_4f_moments": "none"}, "structure": {"origin_choice": 2, "cell": {"a": 7.563}, "sites": [["Tm", "8a", 0.125, 0.125, 0.125], ["Pt", "16d", 0.5, 0.5, 0.5]], "relaxed_in": "PBE+D3", "starting_structure": "a measured one from the Crystallography Open Database", "before_relaxation": {"space_group": "Fd-3m", "origin_choice": 2, "cell": {"a": 7.556}, "sites": [["Tm", "8a", 0.125, 0.125, 0.125], ["Pt", "16d", 0.5, 0.5, 0.5]]}}, "measured": ["Measured at an unlisted temperature: a = 7.556 Å (Moriarty et al., Acta Crystallographica 21, 840, 1966; COD 2310232). The relaxed volume is 0.3% larger."], "notes_on_the_results": {"notes": ["Relaxed TmPt₂: space group Fd-3m, 6 atoms in the primitive cell, 18.03 Å³ per atom, 17.17 g/cm³", "Neighbours: Tm has 12 Pt at 3.14 Å and 4 Tm at 3.28 Å. Pt has 6 Pt at 2.67 Å and 6 Tm at 3.14 Å [icosahedron].", "Formation energy: −1.091 eV per atom, from hcp Tm (space group P6_3/mmc) and fcc Pt (space group Fm-3m).", "Magnetism: no moments. No lower state came from starting with parallel spins. Tm's 4f moment is left out, since its 4f electrons are held in the core.", "Band gap (PBE+D3): none, so it is a metal. The density of states at the Fermi level, averaged over about 0.1 eV, is 0.61 per eV per atom."]}, "run_times": {"this_calculation": ["Our DFT code, PBE+D3 single point, 5 runs (6 atoms): from 4 s (7×7×7 k-mesh, light settings) to 9 s (7×7×7 k-mesh, spin-polarised, light settings) on 4 vCPUs (Intel Xeon), summing to 32 s.", "Our DFT code, PBE+D3 relaxation (6 atoms, 7×7×7 k-mesh, 7 steps): 24 s on 4 vCPUs (Intel Xeon).", "Our DFT code, PBE+D3 single point with band energies (6 atoms, 432 k-points, bands at 72 k-points): 10 s on 4 vCPUs (Intel Xeon).", "s-dftd3, D3 dispersion energies at several volumes (6 atoms): 1 s on 4 vCPUs (AMD EPYC).", "Together these used 4.5 vCPU-minutes."]}}